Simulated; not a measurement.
{"formula": "Fe5Si3", "space_group": "Pbam", "property": "relaxed structure and formation energy", "method": {"name": "r²SCAN", "program": "dft", "known_error": "On magnetic metals in our tests, it missed measured formation enthalpies by 0.08 eV per atom and volumes by 2% on average. Its competing phases and elements may have used any of our builds. Put on one zero, their energies agreed within 0.13 meV per atom in nine of ten, but about one magnetic run in fifty ended in another state."}, "notes": ["A learned potential took the relaxation's first steps, and DFT finished it. No distortion of lower symmetry was looked for, except any that an order of spins or orbitals brings, so the crystal may be unstable against one.", "The hull is built from a list of measured and predicted phases of these elements, in the same method. Most of those were relaxed by a learned potential and then loosely by DFT, which in a few left the potential's cell as it was.", "In our tests the cohesive energies of 22 transition metals missed by 0.4 eV per atom on average, and a compound carries its elements' errors in proportion.", "The states at the Fermi level are averaged over about 0.1 eV.", "A label such as Fe1 counts that element's sites, in the structure's order.", "The formation energy is relative to ferromagnetic bcc Fe and diamond Si.", "r²SCAN puts the magnetic metals Cr, Fe and Co too low in energy beside many of their compounds, so one that has been made can seem unstable, most of all where that element is among its competing phases. In our tests, the formation energies of CoSb, Co₂P, Zr₂Co, HfCo₂, FeGe, FeSi and Cr₃Si lay about 0.1 to 0.2 eV per atom above measured ones, but those of Pt's alloys with Cr or Fe (CrPt₃, FePt, FePt₃ and Fe₃Pt) lay about as far below.", "r²SCAN can give a metal moments that are too large, or that the real one lacks, and can choose the wrong order."], "caution": "Some of these results are doubtful; see the notes after them.", "structure": {"cell": {"a": 4.903, "b": 9.655, "c": 3.798}, "sites": [["Fe", "2a", 0, 0, 0], ["Fe", "4g", 0.0752, 0.2498, 0], ["Fe", "4h", 0.1853, 0.6086, 0.5], ["Si", "2c", 0, 0.5, 0], ["Si", "4h", 0.1801, 0.862, 0.5]], "relaxed_in": "r²SCAN", "before_relaxation": {"source": "a guess, made by putting other elements into another crystal's structure, and relaxing or resizing it with learned potentials", "space_group": "Pbam", "cell": {"a": 4.841, "b": 9.405, "c": 3.85}, "sites": [["Fe", "2a", 0, 0, 0], ["Fe", "4g", 0.1335, 0.2475, 0], ["Fe", "4h", 0.1521, 0.6224, 0.5], ["Si", "2c", 0, 0.5, 0], ["Si", "4h", 0.1508, 0.8802, 0.5]]}}, "values": {"formation_energy_eV_per_atom": -0.151, "energy_above_hull_meV_per_atom": 96, "cohesive_energy_eV_per_atom": 4.82, "band_gap_eV": 0.0, "states_at_fermi_level_per_eV_per_atom": 0.52, "unenhanced_sommerfeld_coefficient_mJ_per_K2_per_mol_of_atoms": 1.23, "density_g_per_cm3": 6.71, "volume_Å3_per_atom": 11.24, "magnetic_order": "antiferromagnetic", "kind_of_order_is_decided_in_this_method": false, "net_moment_μB_per_formula_unit": 0.0, "dimensions_of_bonding": 3, "is_polar": false, "nearest_neighbours_Å": {"Fe–Si": 2.35, "Fe–Fe": 2.44}, "neighbours": {"Fe1": "6 Fe (2 at 2.44 and 4 at 2.66 Å) and 6 Si (2 at 2.45 and 4 at 2.48 Å) [cuboctahedron]", "Fe2": "7 Fe at 2.44 to 2.67 Å and 5 Si (1 at 2.44, 2 at 2.49 and 2 at 2.52 Å) [cuboctahedron]", "Fe3": "6 Si at 2.35 to 2.49 Å and 7 Fe at 2.62 to 2.77 Å", "Si1": "8 Fe (4 at 2.35, 2 at 2.44 and 2 at 2.45 Å) and 4 Si at 2.80 Å", "Si2": "10 Fe at 2.44 to 2.52 Å and 2 Si at 2.80 Å"}, "lowest_mixture_of_other_formulas": [{"formula": "Fe3Si", "space_group": "Pm-3n", "share_of_atoms": 0.5, "formation_energy_eV_per_atom": -0.217, "structure_is_from": "our own calculations"}, {"formula": "FeSi", "space_group": "P2_13", "share_of_atoms": 0.5, "formation_energy_eV_per_atom": -0.276, "structure_is_from": "the Materials Project"}], "energy_above_that_mixture_meV_per_atom": 96}, "measured": ["Measured on Fe5Si3 (P63/mcm): band gap 0 eV (metallic, no gap).", "Measured on Fe5Si3 (Mn5Si3 type, P63/mcm): density 6.46 g/cm³.", "Measured on Fe5Si3 (P63/mcm): formation enthalpy -245 kJ/mol, or -0.317 eV/atom (298 K).", "Measured on Fe5Si3 (P63/mcm): formation enthalpy -245 kJ/mol (298 K).", "Measured on Fe5Si3 (D8_8 (Mn5Si3 type), P63/mcm): saturation moment per atom 0.606 μB (0 K).", "Measured on Fe5Si3 (P63/mcm): volume 11.58 Å³/atom (diffraction)."], "notes_on_the_results": {"notes": ["Another structure of this formula, a measured one (COD 9009219) in space group P6_3/mcm, lies 89 meV per atom below the crystal. That structure has a formation energy of −0.239 eV per atom and 11.4 Å³ per atom, and is listed with 16 atoms in its primitive cell. On its own mesh of k-points, that structure's gap is zero in r²SCAN.", "The Fe₃Si in the mixture lies 15 meV per atom below a measured form, which is in space group Fm-3m (COD 9015475).", "The magnetic order is undecided, since the lowest states are too close to rank with confidence.", "In its magnetic order, a distortion strains the crystal by up to 1.8% and shifts atoms by up to 0.04 Å, which is averaged out in the structure that is given."]}, "run_times": {"relaxation_and_ground_state": ["The learned potential PET-OMat, first guess at the structure, which DFT may not use (16 atoms): 10 s on 4 vCPUs (AMD EPYC).", "r²SCAN single point, 3 runs (16 atoms): from 13 s (48 k-points, spin-polarised) to 37 s (60 k-points, spin-polarised) on 4 vCPUs, summing to 66 s.", "r²SCAN single point, 49 runs (spin-polarised): from 7 s (16 atoms, 210 k-points, light settings) to 76 s (32 atoms, 256 k-points) on 16 vCPUs, summing to 22 min.", "r²SCAN relaxation, 8 runs: from 22 s (16 atoms, 210 k-points, 7 steps) to 3.7 min (32 atoms, 108 k-points, spin-polarised, 17 steps) on 16 vCPUs, summing to 11 min.", "r²SCAN single point with band energies (32 atoms, 256 k-points, bands at 195 k-points, spin-polarised): 97 s on 16 vCPUs (AMD EPYC).", "Together these used 9.3 vCPU-hours."]}}